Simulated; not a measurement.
{"formula": "Ca6PdIn5", "space_group": "Immm", "property": "relaxed structure and formation energy", "method": {"name": "r²SCAN", "program": "dft", "known_error": "On alloys and other crystals with few anions or none in our tests, it missed measured formation enthalpies by 0.05 eV per atom and volumes by 1.5% on average. Its competing phases and elements may have used any of our builds. Put on one zero, their energies agreed within 0.13 meV per atom in nine of ten, but about one magnetic run in fifty ended in another state."}, "notes": ["A learned potential took the relaxation's first steps, and DFT finished it. No distortion of lower symmetry was looked for, except any that an order of spins or orbitals brings, so the crystal may be unstable against one.", "The hull is built from a list of measured and predicted phases of these elements, in the same method. Most of those were relaxed by a learned potential and then loosely by DFT, which in a few left the potential's cell as it was.", "In our tests the cohesive energies of 22 transition metals missed by 0.4 eV per atom on average, and a compound carries its elements' errors in proportion.", "The states at the Fermi level are averaged over about 0.1 eV.", "A label such as Ca1 counts that element's sites, in the structure's order.", "The formation energy is relative to fcc Ca, fcc Pd (ferromagnetic in r²SCAN, unlike the real metal; the moments lower that metal by about 10 meV per Pd atom) and tetragonal In.", "Our list of phases has no other structure of this formula, so none was compared."], "values": {"formation_energy_eV_per_atom": -0.568, "energy_above_hull_meV_per_atom": 44, "cohesive_energy_eV_per_atom": 2.95, "band_gap_eV": 0.0, "states_at_fermi_level_per_eV_per_atom": 0.52, "unenhanced_sommerfeld_coefficient_mJ_per_K2_per_mol_of_atoms": 1.23, "density_g_per_cm3": 4.71, "volume_Å3_per_atom": 27.07, "magnetic_order": "none", "dimensions_of_bonding": 3, "is_polar": false, "nearest_neighbours_Å": {"Ca–Pd": 3.12, "Ca–In": 3.22}, "neighbours": {"Ca1": "2 Pd at 3.21 Å, 6 In (2 at 3.32, 2 at 3.35 and 2 at 3.37 Å) and 5 Ca (1 at 3.52 and 4 at 3.70 Å)", "Ca2": "1 Pd at 3.12 Å, 7 In (1 at 3.22, 2 at 3.24 and 4 at 3.32 Å) and 3 Ca (1 at 3.62 and 2 at 3.70 Å)", "Pd": "8 Ca (4 at 3.12 and 4 at 3.21 Å) [cube]", "In1": "8 Ca (4 at 3.22 and 4 at 3.35 Å)", "In2": "8 Ca (4 at 3.24 and 4 at 3.32 Å) and 4 In (2 at 3.68 and 2 at 3.78 Å)", "In3": "8 Ca (6 at 3.32 and 2 at 3.37 Å) and 6 In (2 at 3.68, 2 at 3.78 and 2 at 3.80 Å)"}, "shortest_distances_of_other_pairs_Å": {"Pd–In": 3.77}, "lowest_mixture_of_other_formulas": [{"formula": "CaIn", "space_group": "I4/mmm", "share_of_atoms": 0.75, "formation_energy_eV_per_atom": -0.586, "structure_is_from": "the Materials Project"}, {"formula": "Ca2Pd2In", "space_group": "C2/c", "share_of_atoms": 0.139, "formation_energy_eV_per_atom": -0.768, "structure_is_from": "the Materials Project"}, {"formula": "Ca5Pd2In", "space_group": "I4/mcm", "share_of_atoms": 0.111, "formation_energy_eV_per_atom": -0.594, "structure_is_from": "Alexandria"}], "energy_above_that_mixture_meV_per_atom": 44}, "structure": {"cell": {"a": 5.356, "b": 7.547, "c": 16.069}, "sites": [["Ca", "4g", 0, 0.2334, 0], ["Ca", "8l", 0, 0.2601, 0.3415], ["Pd", "2b", 0, 0.5, 0.5], ["In", "2c", 0.5, 0.5, 0], ["In", "4i", 0, 0, 0.1752], ["In", "4j", 0.5, 0, 0.3318]], "relaxed_in": "r²SCAN", "before_relaxation": {"source": "a calculated one from the Alexandria database", "space_group": "Immm", "cell": {"a": 5.329, "b": 7.746, "c": 15.983}, "sites": [["Ca", "4g", 0, 0.2312, 0], ["Ca", "8l", 0, 0.2616, 0.3424], ["Pd", "2b", 0, 0.5, 0.5], ["In", "2c", 0.5, 0.5, 0], ["In", "4i", 0, 0, 0.1775], ["In", "4j", 0.5, 0, 0.3311]]}}, "notes_on_the_results": {"notes": ["No lower state came from starting with parallel or opposed spins. The first, coarse run had moments, which died in the relaxation."]}, "run_times": {"relaxation_and_ground_state": ["The learned potential PET-MAD, first guess at the structure, which DFT may not use (12 atoms): 17 s on 4 vCPUs (AMD EPYC).", "r²SCAN single point, 8 runs (12 atoms): from 14 s (120 k-points, light settings) to 40 s (120 k-points, spin-polarised, light settings) on 4 vCPUs (AMD EPYC), summing to 3.4 min.", "r²SCAN single point, 3 runs (24 atoms, spin-polarised, light settings): from 19 s (60 k-points) to 37 s (64 k-points) on 16 vCPUs (AMD EPYC), summing to 79 s.", "r²SCAN relaxation, 2 runs (12 atoms, 135 k-points, spin-polarised, 4 steps): 20 to 25 s each on 16 vCPUs (AMD EPYC).", "r²SCAN single point with band energies (12 atoms, 144 k-points, bands at 110 k-points): 19 s on 16 vCPUs (AMD EPYC).", "Together these used 53 vCPU-minutes."]}}